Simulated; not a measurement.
{"step": "Al(CH2CHCH2)(CH3)* → Al(CH3)* + CH2CHCH2*", "face": "RhAl(110)", "about": "Part of a network of reactions for the thermal atomic layer deposition of RhAl on itself. The slab was cut from the crystal at rev-vdW-DF2's lattice (a = 2.990 Å), and is 6.4 Å thick, with its lowest 50% of atoms held and Al and Rh outermost. In rev-vdW-DF2 it had the lowest surface energy of 8 endings of 5 low-index faces that aren't polar, each in its smallest cell, at chemical potentials midway between those of the film's equilibria with its two neighbouring solids. In rev-vdW-DF2's tests of this slab with Cl, CO and an adatom, a finer k-mesh than the energies' moved an energy of adsorption by up to 0.04 eV (2.3%), a wider cell (where the site was the same) by 0.009 eV (0.5%), and more held layers by 0.06 eV (3.7%), where the percentages are of those energies' mean size.", "method": "Plane-wave PAW DFT in our DFT code. rev-vdW-DF2 made the structures and vibrations, from starts that learned potentials proposed, and r²SCAN+rVV10, optB88-vdW and RPBE are single points on those structures. optB88-vdW is close kin to rev-vdW-DF2, so their agreement shows little, and RPBE has no dispersion, so it binds large fragments too weakly. A star marks what is adsorbed. Each fragment is alone in its cell on a clean face, where a film that grows is crowded and rough. Energies are electronic, with no zero-point energy unless they say so. The slab is Al32Rh32, with its lowest 32 atoms held, in a cell of 1.01 nm² by 25 Å, with a dipole correction. Its k-mesh is 2×2 shifted for structures and 3×3 for energies, which are extrapolated from a Gaussian smearing of 0.2 eV. Each energy had a search for lower electronic states. rev-vdW-DF2's also tested for a magnet, and the other methods have spin only where it found one. Wavenumbers are with the slab held still, so by the reduced mass the stretch of a bond to one of its atoms is too low, by up to about half where that atom is much the lighter. Reactants and products are each at their lowest found, and apart, from runs that aren't among those timed here. Atoms count as bonded within 1.22 times the sum of their covalent radii plus 0.1 Å, and hollows of different stacking aren't told apart.", "search": "The learned potential PET-MAD began 32 scans, and refined the lowest, which it also tried at 24 other places. Another learned potential climbed from 32 copies of the lowest tops. DFT tried 2 of the lowest paths, and a lower one may exist. Moves between sites and conformers are taken to be faster than the step. One calculator jumped between all these structures, which is the likely cause of any warning on its trajectory's energy.", "known_errors": ["Against 15 barriers of small molecules on Ru, Rh, Ir and NiAl, derived from measurements (three are those of functionals that match molecular beams, one of them RPBE), the mean absolute error was 0.41 eV (46% of the mean size) in rev-vdW-DF2, 0.50 (55%) in r²SCAN+rVV10, 0.35 (39%) in optB88-vdW and 0.16 (18%) in RPBE. On average rev-vdW-DF2 put the 7 from the gas 0.56 eV (77%) too low, the 5 splittings on the surface 0.29 eV (31%) too low and the 3 recombinations 0.28 eV (22%) too high. In rev-vdW-DF2, 29 differences between them of over 0.2 eV (0.87 on average) were 58% off, and 86% had the right sign. So rev-vdW-DF2 missed our pass mark (0.2 eV and 25%, with differences under 50% off and 85% right in sign). RPBE met it. Trends between faces are barely tested. No measured case had a halogen, a precursor or a large ligand, or was on Mo or a silicide.", "In all 26 whole reactions that were checked against tabulated enthalpies (of metal halides, carbonyls and RuO₄), all four methods put the way from the gaseous precursor to the film too far uphill, by a mean 1.6 to 1.9 eV a molecule (47% to 57% of the mean size). Their spread doesn't show this error, and how it's shared among the steps is unknown.", "A random 162 steps were searched again on PET-MAD alone, about three times as hard and from another seed. In rev-vdW-DF2 its top was over 0.1 eV lower (about 14% of a typical barrier) in 24, and that much higher in 11. Only 10 of the lower ones were converged saddles that lead to the products, and those were at most 0.5 eV lower.", "As a test of the program alone, VASP made r²SCAN+rVV10 single points on the same structures for 1099 steps of smaller fragments without spin. Its barriers differed from our DFT code's by a mean 0.004 eV (0.6% of their mean size), and by at most 0.03."], "outcome": "The top is a saddle that was converged on DFT's forces, with a negative curvature along its mode. DFT relaxations from its two sides gave the structures before and after it. Those could stop at 0.05 eV/Å, so either may be a shelf and no true minimum.", "top_above_the_reactants_eV": {"rev-vdW-DF2": 0.1, "r²SCAN+rVV10": 0.09, "optB88-vdW": 0.11, "RPBE": 0.15, "range": "0.06 eV, 53% of their mean size (0.02 eV without RPBE)"}, "reaction_energy_eV": {"rev-vdW-DF2": -0.49, "r²SCAN+rVV10": -0.49, "optB88-vdW": -0.46, "RPBE": -0.55, "range": "0.09 eV, 18% of their mean size (0.03 eV without RPBE)", "signs": "agree"}, "rates": {"about": "By transition-state theory, at kT/h over the highest in free energy of the top and the two sides, with no tunnelling, diffusion or count of equivalent paths. Where two fragments meet, a constant is per site, and is to be multiplied by both coverages. The adsorbate's atoms vibrate harmonically on a rigid slab, with imaginary modes and those under 50 cm⁻¹ raised to that, which understates the entropy of what is loosely bound.", "°C": [200, 300, 400], "forward": {"rev-vdW-DF2_zero_point_change_to_the_top_eV": -0.01, "rev-vdW-DF2_prefactor_over_the_top_at_300_°C_per_s": "2.6e+12", "log10_rate_constant_per_s": {"rev-vdW-DF2": [11.4, 11.6, 11.8], "r²SCAN+rVV10": [11.6, 11.7, 11.8], "optB88-vdW": [11.3, 11.5, 11.7], "RPBE": [10.9, 11.2, 11.4], "range": [0.7, 0.5, 0.4], "range_without_RPBE": [0.3, 0.2, 0.1]}}, "backward": {"rev-vdW-DF2_zero_point_change_to_the_top_eV": -0.03, "rev-vdW-DF2_prefactor_over_the_top_at_300_°C_per_s": "5.2e+11", "log10_rate_constant_per_s": {"rev-vdW-DF2": [5.7, 6.7, 7.5], "r²SCAN+rVV10": [5.8, 6.9, 7.6], "optB88-vdW": [5.9, 6.9, 7.6], "RPBE": [4.6, 5.8, 6.7], "range": [1.3, 1.1, 0.9], "range_without_RPBE": [0.2, 0.2, 0.1]}}}, "in_rev-vdW-DF2": {"apart": {"Al(CH2CHCH2)(CH3)*": "Al to 2 Al and 2 Rh; C to 1 Al; C to 1 Rh (×2)", "Al(CH3)*": "Al to 2 Al and 2 Rh", "CH2CHCH2*": "C to 1 Rh (×3)"}, "along_the_path": {"before": {"eV_against_the_top_on_the_structures_mesh": -0.1, "parting_Al1–C2_Å": 2.2, "bonded": "Al to 2 Al and 2 Rh; C to 1 Al; C to 1 Rh (×2)"}, "top": {"eV_against_the_top_on_the_structures_mesh": 0.0, "parting_Al1–C2_Å": 2.87, "bonded": "Al to 2 Al and 2 Rh; C to 1 Al; C to 1 Rh (×2)"}, "after": {"eV_against_the_top_on_the_structures_mesh": -0.52, "parting_Al1–C2_Å": 4.43, "bonded": "Al to 2 Al and 2 Rh; C to 1 Rh (×3)"}}, "at_the_top": {"bonds_to_the_slab_Å": {"Al1–Rh(s)": [2.46, 2.47], "Al1–Al(s)": [2.74, 2.91], "C2–Al(s)": [2.13], "C5–Rh(s)": [2.27], "C7–Rh(s)": [2.24]}, "own_bonds_Å": {"C2–C5": 1.48, "C5–C7": 1.41, "Al1–C10": 1.96}, "bader_charge_e": 0.37, "bader_charges_e": {"Al1": 1.82, "C2": -0.56, "C5": -0.09, "C7": -0.14, "C10": -0.73}, "work_function_eV": {"clean": 5.05, "with_it": 4.41}, "d_band_centre_of_the_bonded_atoms_when_clean_eV": -1.61, "largest_move_of_a_slab_atom_Å": 0.16, "wavenumbers_cm-1": "86i 70 95 108 125 149 163 167 247 279 336 425 472 545 624 627 650 757 890 917 927 959 1000 1151 1169 1189 1332 1387 1394 1399 1448 2864 2924 2927 2986 2992 3002 3011 3070", "structure_Å": "Al1 0.00 0.00 1.83; C2 2.32 -1.66 2.10; H3 1.84 -1.16 2.96; H4 3.40 -1.45 2.18; C5 2.05 -3.12 2.06; H6 1.03 -3.42 2.33; C7 3.04 -4.12 2.11; H8 4.06 -3.84 2.38; H9 2.74 -5.13 2.43; C10 -0.26 0.14 3.77; H11 0.56 0.68 4.26; H12 -1.20 0.69 3.96; H13 -0.36 -0.85 4.24; Al(s) -1.82 1.25 -0.06; Al(s) 1.74 -1.20 0.10; Rh(s) -0.89 -1.19 -0.14; Rh(s) 0.80 1.23 -0.14; Rh(s) 2.58 -3.75 -0.05"}}, "run_times": ["a search for a fragment's poses with the learned potential PET-MAD (77 atoms): 590 s on 16 vCPUs (AMD EPYC).", "a search for a step's saddles with the learned potential PET-MAD (77 atoms): 768 s on 16 vCPUs (Intel Xeon).", "rev-vdW-DF2 search for a saddle and its ends in our DFT code, with the learned potential PET-MAD choosing the steps (77 atoms): 440 s on 16 vCPUs (AMD EPYC).", "rev-vdW-DF2 relaxation of a slab in our DFT code (64 atoms): 21 s on 16 vCPUs (AMD EPYC).", "rev-vdW-DF2 single point on a slab in our DFT code, with a search for lower electronic states, 3 runs (64 to 77 atoms): 12 to 543 s each on 16 vCPUs (AMD EPYC, Intel Xeon).", "r²SCAN+rVV10 single point on a slab in our DFT code, with a search for lower electronic states, 2 runs (64 to 77 atoms): 72 to 174 s each on 16 vCPUs (AMD EPYC, Intel Xeon).", "optB88-vdW single point on a slab in our DFT code, with a search for lower electronic states, 2 runs (64 to 77 atoms): 21 to 82 s each on 16 vCPUs (AMD EPYC, Intel Xeon).", "RPBE single point on a slab in our DFT code, with a search for lower electronic states, 2 runs (64 to 77 atoms): 18 to 53 s each on 16 vCPUs (AMD EPYC, Intel Xeon).", "searches for saddles and their ends with a learned potential, and not DFT (77 atoms): 23 s on one shared H100.", "rev-vdW-DF2 force constants of an adsorbate by finite differences in our DFT code, 3 runs (77 atoms): 403 to 618 s each on 16 vCPUs (Intel Xeon)."]}